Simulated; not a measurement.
{"formula": "La6UO12", "space_group": "R-3", "property": "phonon spectrum", "method": {"name": "harmonic phonons by finite displacements in r²SCAN", "program": "The DFT code for the forces and phonopy 4.13 for the interpolation, with our own scripts for the force constants and sums", "known_error": "In our tests of r²SCAN on insulators without moments, the highest optical frequency at Γ, without any longitudinal shift, was typically 1.3% from the measured one (91 crystals) and the entropy at 298 K 1.2% (62), with nine in ten within about 6 and 4%, but one soft polar mode was 30% too low."}, "notes": ["The force constants are from frozen waves at 4 distinct wavevectors, on a superlattice that is at least 13 Å across.", "The LO–TO splitting is from Born charges and ε∞ found by perturbation theory with r²SCAN.", "The sums over the modes are given whether or not the crystal survives to each temperature, and leave out anharmonicity and thermal expansion.", "An instability between the calculated wavevectors could be missed, as could a weak one to a uniform strain.", "The Debye temperature is that of a Debye spectrum with the same mean frequency, and can lie far from the usual one, which rests on the sound waves.", "The dispersion's lines are in the reciprocal axes of the conventional cell, and run from Γ up to the wave that doubles the primitive cell. A point with * is interpolated, which is least sure for the lowest branches, and can make a real mode imaginary. At ζ = 0 the longitudinal modes have their shift for that direction.", "Wavevectors q are in the reciprocal axes of the conventional cell. After ≡ comes the shortest equivalent one.", "The vibrations are calculated without spin–orbit coupling, which can shift them with such heavy atoms.", "The remaining notes are on the crystal's structure and ground state.", "Where empty 5f levels set the gap, that in r²SCAN can be far narrower than a hybrid functional's, and we haven't tested it against measurement.", "With spin–orbit coupling a gap in r²SCAN is usually too narrow, so it needn't be nearer the real one than the gap without."], "structure": {"cell": {"a": 10.479, "c": 9.994}, "sites": [["La", "18f", 0.0437, 0.2533, 0.6465], ["U", "3a", 0, 0, 0], ["O", "18f", 0.0351, 0.2255, 0.4025], ["O", "18f", 0.0404, 0.1892, 0.8934]], "relaxed_in": "r²SCAN", "starting_structure": "a calculated one from the Materials Project"}, "values": {"has_imaginary_modes": false, "highest_frequency_cm-1": 693, "optical_frequencies_at_gamma_cm-1": [90, 90, 103, 108, 108, 114, 118, 118, 124, 124, 137, 137, 160, 172, 172, 178, 178, 180, 217, 217, 225, 228, 228, 241, 269, 269, 282, 283, 283, 284, 299, 299, 303, 303, 306, 314, 341, 341, 342, 342, 350, 354, 396, 417, 429, 429, 459, 459, 510, 510, 513, 542, 542, 691], "frequencies_at_zone_boundary_cm-1": {"q = (1/2, 0, 1/2)": [61, 70, 70, 73, 88, 94, 94, 109, 116, 118, 120, 124, 131, 135, 136, 144, 165, 167, 179, 186, 193, 204, 211, 218, 227, 237, 261, 264, 265, 265, 272, 275, 284, 297, 304, 305, 320, 323, 328, 337, 344, 349, 352, 374, 386, 394, 408, 429, 452, 473, 480, 508, 523, 536, 553, 597, 691], "q = (0, 1/2, 1)": [66, 74, 79, 86, 87, 99, 100, 105, 106, 118, 122, 125, 127, 132, 143, 149, 150, 173, 175, 185, 189, 194, 206, 214, 236, 247, 256, 260, 261, 262, 275, 277, 289, 290, 301, 304, 319, 326, 327, 327, 333, 341, 360, 368, 395, 397, 406, 413, 445, 459, 495, 524, 532, 534, 548, 606, 690], "q = (0, 0, 3/2) ≡ (0, 1, 1/2)": [78, 78, 90, 100, 100, 102, 102, 102, 105, 115, 115, 119, 120, 120, 143, 143, 153, 169, 169, 184, 191, 202, 205, 205, 231, 231, 253, 253, 265, 266, 286, 286, 289, 303, 309, 309, 315, 322, 322, 330, 330, 332, 347, 347, 391, 391, 422, 435, 435, 446, 476, 529, 544, 544, 583, 583, 689]}, "dispersion_cm-1": {"(ζ, 0, 0)": {"ζ = 0": [0, 0, 0, 90, 90, 103, 108, 111, 114, 118, 118, 124, 124, 137, 147, 160, 172, 176, 178, 178, 180, 217, 217, 225, 228, 229, 241, 269, 269, 282, 283, 284, 292, 299, 299, 303, 306, 314, 338, 341, 342, 342, 350, 354, 396, 414, 417, 429, 429, 459, 494, 510, 513, 542, 542, 611, 691], "ζ = 3/4*": [67, 72, 80, 84, 88, 94, 97, 103, 116, 117, 119, 123, 125, 136, 141, 148, 155, 166, 179, 181, 194, 199, 203, 212, 238, 249, 254, 259, 262, 270, 271, 276, 287, 295, 305, 308, 314, 323, 327, 332, 338, 341, 353, 371, 391, 398, 406, 414, 436, 452, 497, 522, 534, 535, 563, 597, 691], "ζ = 3/2": [66, 74, 79, 86, 87, 99, 100, 105, 106, 118, 122, 125, 127, 132, 143, 149, 150, 173, 175, 185, 189, 194, 206, 214, 236, 247, 256, 260, 261, 262, 275, 277, 289, 290, 301, 304, 319, 326, 327, 327, 333, 341, 360, 368, 395, 397, 406, 413, 445, 459, 495, 524, 532, 534, 548, 606, 690]}, "(ζ, ζ, 0)": {"ζ = 0": [0, 0, 0, 90, 90, 103, 108, 111, 114, 118, 118, 124, 124, 137, 147, 160, 172, 176, 178, 178, 180, 217, 217, 225, 228, 229, 241, 269, 269, 282, 283, 284, 292, 299, 299, 303, 306, 314, 338, 341, 342, 342, 350, 354, 396, 414, 417, 429, 429, 459, 494, 510, 513, 542, 542, 611, 691], "ζ = 1/3*": [54, 57, 85, 87, 93, 96, 103, 106, 108, 114, 116, 122, 128, 133, 143, 152, 155, 172, 180, 184, 193, 195, 210, 214, 236, 246, 254, 257, 261, 267, 274, 279, 282, 292, 306, 310, 311, 319, 329, 336, 338, 344, 352, 382, 385, 398, 409, 415, 442, 460, 497, 518, 529, 536, 548, 606, 692], "ζ = 1/2": [66, 74, 79, 86, 87, 99, 100, 105, 106, 118, 122, 125, 127, 132, 143, 149, 150, 173, 175, 185, 189, 194, 206, 214, 236, 247, 256, 260, 261, 262, 275, 277, 289, 290, 301, 304, 319, 326, 327, 327, 333, 341, 360, 368, 395, 397, 406, 413, 445, 459, 495, 524, 532, 534, 548, 606, 690]}, "(0, 0, ζ)": {"ζ = 0": [0, 0, 0, 90, 90, 105, 108, 108, 114, 118, 118, 124, 130, 137, 137, 160, 172, 172, 178, 178, 181, 217, 217, 225, 228, 228, 266, 269, 269, 283, 283, 284, 299, 299, 303, 303, 304, 314, 331, 341, 341, 342, 342, 354, 372, 417, 429, 429, 459, 459, 475, 510, 510, 542, 542, 588, 691], "ζ = 3/4*": [62, 62, 84, 88, 88, 88, 94, 94, 116, 117, 117, 132, 134, 134, 139, 153, 154, 154, 184, 184, 192, 205, 206, 206, 247, 247, 259, 261, 261, 271, 271, 284, 290, 297, 297, 306, 317, 317, 338, 338, 338, 354, 361, 361, 376, 401, 401, 415, 449, 449, 488, 520, 520, 554, 574, 574, 689], "ζ = 3/2": [78, 78, 90, 100, 100, 102, 102, 102, 105, 115, 115, 119, 120, 120, 143, 143, 153, 169, 169, 184, 191, 202, 205, 205, 231, 231, 253, 253, 265, 266, 286, 286, 289, 303, 309, 309, 315, 322, 322, 330, 330, 332, 347, 347, 391, 391, 422, 435, 435, 446, 476, 529, 544, 544, 583, 583, 689]}}, "density_of_states": {"bin_width_cm-1": 40, "percent_of_modes": [0, 4, 14, 10, 8, 7, 11, 10, 10, 5, 4, 3, 3, 5, 2, 1, 0, 2]}, "mean_frequency_cm-1": 274, "mean_frequency_by_element_cm-1": {"La": 140, "U": 167, "O": 350}, "debye_temperature_of_the_mean_frequency_K": 525, "widest_gap_cm-1": 77, "branch_groups": [{"branches": 56, "range_cm-1": [0, 611], "kinetic_energy_percent": {"O": 63, "La": 32}}, {"branches": 1, "range_cm-1": [688, 693], "kinetic_energy_percent": {"O": 100}}], "zero_point_energy_meV_per_atom": 50.9, "vibrational_free_energy_meV_per_atom": {"50 K": 51, "100 K": 48, "200 K": 36, "298 K": 15, "600 K": -88, "1000 K": -283}, "vibrational_entropy_J_per_K_mol_atoms": {"50 K": 1.9, "100 K": 6.7, "200 K": 16.6, "298 K": 24.4, "600 K": 40.3, "1000 K": 52.7}, "isochoric_heat_capacity_J_per_K_mol_atoms": {"50 K": 4.1, "100 K": 10.4, "200 K": 17.9, "298 K": 21.1, "600 K": 23.8, "1000 K": 24.5}, "isochoric_specific_heat_at_298_K_J_per_g_K": 0.317, "mean_on_site_force_constant_N_per_m": {"La": 197, "U": 622, "O": 131}, "rms_displacement_along_one_axis_at_298_K_Å": {"La": 0.07, "U": 0.058, "O": 0.089}, "rms_displacement_along_one_axis_at_0_K_Å": {"La": 0.032, "U": 0.025, "O": 0.06}, "rms_displacement_by_axis_at_298_K_Å": {"La": {"c": 0.07, "perpendicular to c": 0.07}, "U": {"c": 0.059, "perpendicular to c": 0.058}, "O": {"c": 0.088, "perpendicular to c": 0.09}}}, "ground_state": {"method": "r²SCAN", "program": "dft", "energy_above_hull_meV_per_atom": 0, "magnetic_order": "none"}, "notes_on_the_results": {"notes": ["The optical frequencies at Γ are without the shift of the longitudinal modes, which takes none above the highest.", "The zone's boundary is listed only where a wave doubles the cell. The softest mode there has 55% of its kinetic energy on La, 33% on U and 12% on O, and moves the atoms mostly perpendicular to c."]}, "run_times": {"this_property": ["r²SCAN single point (19 atoms, 128 k-points): 30 s on 4 vCPUs (AMD EPYC).", "r²SCAN single point, 91 runs: from 21 s (19 atoms, 128 k-points) to 61 s (38 atoms, 64 k-points) on 16 vCPUs (AMD EPYC), summing to 66 min.", "r²SCAN DFPT permittivity and Born charges with their ground state (19 atoms, 54 k-points, 96-point k-mesh for the field's response in a reduced basis): 3.6 min on 16 vCPUs (AMD EPYC).", "phonopy, phonon spectrum and thermal properties from given force constants (19 atoms): 4 s on 4 vCPUs (AMD EPYC).", "phonopy, phonon density of states from given force constants (19 atoms): 3 s on 4 vCPUs (AMD EPYC).", "phonopy, phonon dispersion from given force constants (19 atoms): 2 s on 4 vCPUs (AMD EPYC).", "Together these used 19 vCPU-hours."]}}